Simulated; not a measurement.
{"formula": "Mg2Zn4Ga5", "space_group": "Immm", "property": "orbital make-up of the electronic states", "method": {"name": "r²SCAN, with Löwdin's projections of the states", "program": "our DFT code", "known_error": "In our tests on 61 crystals, our DFT code and VASP agreed within 0.05 eV on a centre and 1 point on a share nine times in ten, but another choice of orbitals often changes a share by 10 to 60% of itself, and typically moves a centre by 0.1 eV, or by 0.3 for an early metal's d and 0.7 for a metal's p."}, "notes": ["Our DFT code projects the states on free atoms' orbitals, made orthogonal by Löwdin's method, and our own script averages over energy, so counts and shares are approximate.", "A shell's centre is the mean energy of the middle 80% of its filled states, over all its element's atoms, and its marks are the means around their 10% and 90% points. Its count includes its share of the bonds, so a formally empty shell has one too.", "In our tests against measurement (in arXiv:1505.05245 and arXiv:2007.11150), r²SCAN put the d states of Zn and Cd 1.6 to 3.2 eV too high.", "Energies are from the Fermi level, and states are counted down to −17 eV. A shell may have gaps between its marks, so its centre is a mean and needn't be a level. Weight in a distant band can pull a mark far out, and the centre too.", "Densities of states are of both spins, and are converged to about 5%, except beside narrow peaks and in dips. Those at the Fermi level are averaged over about 0.1 eV, so beside a steep edge they take in its tail."], "caution": "Some of these results are doubtful; see the notes after them.", "structure": {"cell": {"a": 5.067, "b": 7.812, "c": 9.568}, "sites": [["Mg", "4i", 0, 0, 0.1634], ["Zn", "8l", 0, 0.3315, 0.2573], ["Ga", "2b", 0, 0.5, 0.5], ["Ga", "8n", 0.2506, 0.3265, 0]], "relaxed_in": "r²SCAN", "starting_structure": "a calculated one from the Alexandria database"}, "values": {"filled_shells": {"Zn 3d": {"electrons_per_atom": 10.0, "centre_eV": -7.9, "lower_mark_eV": -8.2, "upper_mark_eV": -7.5}, "Ga 4s": {"electrons_per_atom": 1.3, "centre_eV": -6.36, "lower_mark_eV": -10.3, "upper_mark_eV": -1.5}, "Ga 4p": {"electrons_per_atom": 2.6, "centre_eV": -4.12, "lower_mark_eV": -8.7, "upper_mark_eV": -0.9}}, "states_at_the_fermi_level_per_eV_per_atom": 0.33, "mean_states_per_eV_per_atom_in_ranges_from_the_fermi_level": {"−1.5 to 0 eV": 0.29, "−0.3 to 0 eV": 0.31, "0 to 0.3 eV": 0.33, "0 to 1.5 eV": 0.33}, "shares_at_the_fermi_level_percent": {"Ga 4p": 42, "Ga 4s": 15, "Zn 3d": 1, "the rest": 42}, "states_at_the_fermi_level_per_eV_per_atom_of_its_element": {"Zn 3d": 0.01, "Ga 4s": 0.11, "Ga 4p": 0.31}}, "ground_state": {"method": "r²SCAN", "program": "our DFT code", "energy_above_hull_meV_per_atom": 121, "magnetic_order": "none"}, "notes_on_the_results": {"notes": ["Within 1.5 eV of the Fermi level the density of states, per eV and atom and averaged over about 0.1 eV, is highest (0.37) at +1.45 eV. Within 1.5 eV of the Fermi level it is lowest (0.26) at −0.55 eV.", "The rest of the states lies in shells that aren't named, such as most elements' outer s, or in no orbital, as between the atoms. At the Fermi level it is so large that the named shells are a poor description. Most metals' empty p shells aren't projected on, so their neighbours' counts and shares take in part of that weight."]}, "run_times": {"this_property": ["Our DFT code, r²SCAN single point with density of states (11 atoms, 8×8×8 k-mesh, 15×15×15 k-mesh for the density of states): 39 s on 16 vCPUs (AMD EPYC)."]}}